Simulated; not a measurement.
{"formula": "Hf6SiBi2", "space_group": "P-62m", "property": "relaxed structure and formation energy", "method": {"name": "r²SCAN", "program": "our DFT code", "known_error": "On compounds other than oxides and halides in our tests, it missed measured formation enthalpies by 0.06 eV per atom and volumes by 1.6% on average. Its competing phases and elements may have used any of our builds. Put on one zero, their energies agreed within 0.13 meV per atom in nine of ten, but about one magnetic run in fifty ended in another state."}, "notes": ["A learned potential took the relaxation's first steps, and DFT finished it. No distortion of lower symmetry was looked for, except any that an order of spins or orbitals brings, so the crystal may be unstable against one.", "The hull is built from a list of measured and predicted phases of these elements, in the same method. Most of those were relaxed by a learned potential and then loosely by DFT, which in a few left the potential's cell as it was.", "In our tests the cohesive energies of 22 transition metals missed by 0.4 eV per atom on average, and a compound carries its elements' errors in proportion.", "Without spin–orbit coupling, which lowers free atoms of Tl, Pb, Bi and Po, the cohesive energy is too high.", "The states at the Fermi level are averaged over about 0.1 eV.", "A label such as Hf1 counts that element's sites, in the structure's order.", "The formation energy is relative to hcp Hf, diamond Si and rhombohedral Bi.", "Our list of phases has no other structure of this formula, so none was compared."], "values": {"formation_energy_eV_per_atom": -0.406, "energy_above_hull_meV_per_atom": 0, "cohesive_energy_eV_per_atom": 5.67, "band_gap_eV": 0.0, "states_at_fermi_level_per_eV_per_atom": 0.49, "unenhanced_sommerfeld_coefficient_mJ_per_K2_per_mol_of_atoms": 1.15, "density_g_per_cm3": 12.94, "volume_Å3_per_atom": 21.63, "magnetic_order": "none", "formation_energy_with_spin_orbit_eV_per_atom": -0.39, "band_gap_with_spin_orbit_eV": 0.0, "states_at_fermi_level_with_spin_orbit_per_eV_per_atom": 0.52, "dimensions_of_bonding": 3, "is_polar": false, "nearest_neighbours_Å": {"Hf–Si": 2.65, "Hf–Bi": 2.96}, "neighbours": {"Hf1": "1 Si at 2.89 Å, 4 Bi at 3.07 Å and 6 Hf (4 at 3.20 and 2 at 3.50 Å)", "Hf2": "2 Si at 2.65 Å (95° apart), 2 Bi at 2.96 Å and 8 Hf (2 at 3.09, 4 at 3.20 and 2 at 3.50 Å)", "Si": "9 Hf (6 at 2.65 and 3 at 2.89 Å) [tricapped trigonal prism]", "Bi": "9 Hf (3 at 2.96 and 6 at 3.07 Å)"}, "shortest_distances_of_other_pairs_Å": {"Si–Si": 3.92, "Bi–Bi": 3.92}, "lowest_mixture_of_other_formulas": [{"formula": "Hf2Bi", "space_group": "C2/m", "share_of_atoms": 0.667, "formation_energy_eV_per_atom": -0.212, "structure_is_from": "the Materials Project"}, {"formula": "Hf2Si", "space_group": "I4/mcm", "share_of_atoms": 0.333, "formation_energy_eV_per_atom": -0.789, "structure_is_from": "the Materials Project"}], "energy_above_that_mixture_meV_per_atom": -1}, "structure": {"cell": {"a": 7.571, "c": 3.921}, "sites": [["Hf", "3f", 0.3817, 0, 0], ["Hf", "3g", 0.7643, 0, 0.5], ["Si", "1a", 0, 0, 0], ["Bi", "2d", "1/3", "2/3", 0.5]], "relaxed_in": "r²SCAN", "before_relaxation": {"source": "a guess, made by putting other elements into another crystal's structure, and relaxing or resizing it with learned potentials", "space_group": "P-62m", "cell": {"a": 7.638, "c": 3.86}, "sites": [["Hf", "3f", 0.3803, 0, 0], ["Hf", "3g", 0.7631, 0, 0.5], ["Si", "1a", 0, 0, 0], ["Bi", "2d", "1/3", "2/3", 0.5]]}}, "notes_on_the_results": {"notes": ["The values with spin–orbit coupling rest on a further run, with no atom moved. All the others leave it out. In our tests on six compounds, our DFT code and VASP differed by 0.01 eV per atom on average in the coupling's effect on the formation energy. The coupling's change in the states at the Fermi level is only rough, above all near a band's edge, since its tetrahedra aren't corrected for the bands' curvature.", "The relaxed crystal is itself among the listed phases, one built by analogy with a form of Zr₆CuBi₂.", "No lower state came from starting with parallel spins."]}, "run_times": {"relaxation_and_ground_state": ["The learned potential PET-MAD, first guess at the structure, which DFT may not use (9 atoms): 24 s on 4 vCPUs (AMD EPYC).", "Our DFT code, r²SCAN single point, 5 runs (9 atoms): from 15 s (225 k-points, light settings) to 35 s (637 k-points) on 4 vCPUs (Intel Xeon), summing to 2.2 min.", "Our DFT code, r²SCAN relaxation (9 atoms, 250 k-points, 8 steps): 51 s on 4 vCPUs (Intel Xeon).", "Our DFT code, r²SCAN single point with band energies (9 atoms, 270 k-points, bands at 128 k-points): 21 s on 16 vCPUs (Intel Xeon).", "Our DFT code, r²SCAN single point with density of states (9 atoms, 128 k-points, 1,024-point k-mesh for the density of states): 39 s on 4 vCPUs (Intel Xeon).", "Our DFT code, r²SCAN+SOC single point with density of states (9 atoms, 128 k-points, 1,024-point k-mesh for the density of states): 39 s on 16 vCPUs (AMD EPYC).", "Together these used 32 vCPU-minutes."]}}